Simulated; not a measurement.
{"formula": "AgSbSe2", "space_group": "C2/c", "property": "Bader charges", "method": {"name": "r²SCAN+rVV10, with Bader's analysis of the density", "program": "our DFT code", "known_error": "In our tests on over 100 crystals, our DFT code's and VASP's mean charges of an element differed by 0.01 e in the median, and by about 0.3 e at most, in perchlorates, where our DFT code's match a calculation with all the electrons."}, "notes": ["A Bader charge is not an oxidation state: in a salt it's usually smaller, and in an alloy it also counts how the atoms share the space.", "Our own script averages the atoms' charges, and gives any maximum of the density on a bond between two like atoms of a non-metal or metalloid to those atoms.", "The values leave out spin–orbit coupling.", "The remaining notes are on the crystal's structure and ground state.", "r²SCAN+rVV10 puts Cu's and Ag's filled d levels too high, so such a compound's gap is typically 0.6 to 1.1 eV too narrow, and can close."], "values": {"mean_charges_e": {"Ag": 0.34, "Sb": 0.96, "Se": -0.65}, "mean_basin_volumes_Å3": {"Ag": 21.3, "Sb": 24.6, "Se": 27.7}}, "structure": {"cell": {"a": 13.331, "b": 4.441, "c": 13.804, "beta": 97.76}, "sites": [["Ag", "4a", 0, 0, 0], ["Ag", "4e", 0, 0.5066, 0.25], ["Sb", "8f", 0.2424, 0, 0.3728], ["Se", "8f", 0.1061, 0.38, 0.9231], ["Se", "8f", 0.1373, 0.0937, 0.1948]], "relaxed_in": "r²SCAN+rVV10", "starting_structure": "a calculated one from the Open Quantum Materials Database"}, "ground_state": {"method": "r²SCAN+rVV10", "program": "our DFT code", "energy_above_hull_meV_per_atom": 0, "magnetic_order": "none"}, "run_times": {"this_property": ["Our DFT code, r²SCAN+rVV10 single point with Bader charges (16 atoms, 108 k-points): 23 s on 16 vCPUs (AMD EPYC)."]}}